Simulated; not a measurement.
{"formula": "NbPt3", "space_group": "P2_1/m", "property": "Bader charges", "method": {"name": "r²SCAN, with Bader's analysis of the density", "program": "our DFT code", "known_error": "In our tests on over 100 crystals, our DFT code's and VASP's mean charges of an element differed by 0.01 e in the median, and by about 0.3 e at most, in perchlorates, where our DFT code's match a calculation with all the electrons."}, "notes": ["Sites are numbered by element in the order of the structure's list, and are given only where an element's atoms differ by 0.05 e or more.", "A Bader charge is not an oxidation state: in a salt it's usually smaller, and in an alloy it also counts how the atoms share the space.", "Our own script averages the atoms' charges, and gives any maximum of the density on a bond between two like atoms of a non-metal or metalloid to those atoms.", "Electrons between the atoms, as in an electride, count as an atom's unless the density has a maximum there.", "The values leave out spin–orbit coupling."], "values": {"mean_charges_e": {"Nb": 1.71, "Pt": -0.57}, "charges_of_unlike_sites_e": {"Pt1": -0.55, "Pt2": -0.61, "Pt3": -0.56, "Pt4": -0.57}, "mean_basin_volumes_Å3": {"Nb": 11.7, "Pt": 17.0}}, "structure": {"cell": {"a": 4.897, "b": 5.568, "c": 9.343, "beta": 100.69}, "sites": [["Nb", "2e", 0.1199, 0.25, 0.3779], ["Nb", "2e", 0.287, 0.25, 0.8725], ["Pt", "2e", 0.7076, 0.25, 0.1282], ["Pt", "2e", 0.8919, 0.25, 0.6246], ["Pt", "4f", 0.2084, 0.0015, 0.1226], ["Pt", "4f", 0.381, 0.501, 0.626]], "relaxed_in": "r²SCAN", "starting_structure": "a calculated one from the Materials Project"}, "ground_state": {"method": "r²SCAN", "program": "our DFT code", "energy_above_hull_meV_per_atom": 0, "magnetic_order": "none"}, "run_times": {"this_property": ["Our DFT code, r²SCAN single point with Bader charges (16 atoms, 405 k-points): 48 s on 16 vCPUs (AMD EPYC)."]}}